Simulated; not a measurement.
{"formula": "Y2Au2Pb", "space_group": "P4_2/mnm", "property": "band gap", "method": {"name": "HSE06, without phonons or spin–orbit coupling", "program": "dft", "known_error": "In our tests HSE06 closed several narrow gaps, of up to 0.3 eV, and an optical one of 0.75 eV. A zero can also be false where the real crystal has a lower symmetry."}, "values": {"band_gap_eV": 0.0, "band_gap_with_spin_orbit_eV": null}, "structure": {"cell": {"a": 7.992, "c": 7.488}, "sites": [["Y", "4f", 0.1573, 0.1573, 0], ["Y", "4g", 0.3178, 0.6822, 0], ["Au", "8j", 0.3742, 0.3742, 0.2219], ["Pb", "4d", 0, 0.5, 0.25]], "relaxed_in": "r²SCAN", "starting_structure": "a calculated one from the Materials Cloud three-dimensional crystals database, as copied in the data set Massive Atomic Diversity"}, "ground_state": {"method": "r²SCAN", "program": "dft", "energy_above_hull_meV_per_atom": 3, "band_gap_eV": 0.0, "band_gap_with_spin_orbit_eV": 0.0, "magnetic_order": "none"}, "notes_on_the_results": {"notes": ["HSE06 with spin–orbit coupling wasn't run, since so plain a metal would have no gap with it either."]}, "run_times": {"this_property": ["HSE06 single point with band energies (20 atoms, 36 k-points, bands at 6 k-points): 47 s on 16 vCPUs (AMD EPYC)."]}}